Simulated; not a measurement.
{"formula": "CsK2FeCl5", "space_group": "I4/mcm", "property": "magnetic ground state among collinear orders", "method": {"name": "r²SCAN+U+rVV10 (U = 2.5 eV on Fe)", "program": "dft", "known_error": "On oxides and halides with a U in our tests, it told rightly whether a magnet has a net moment or is an antiferromagnet in 158 of 184, missed measured ordered moments by 0.3 μB on average, and gave an order to 10 of 11 that really have none. Its competing phases and elements may have used any of our builds. Put on one zero, their energies agreed within 0.13 meV per atom in nine of ten, but about one magnetic run in fifty ended in another state."}, "notes": ["The moments are spins alone, and a site's is that within a sphere whose radius is about 0.4 of its atom's shortest bond.", "A label such as Cl2 counts that element's sites, in the structure's order.", "In our tests on five chlorides and bromides, the gap in r²SCAN with a U was up to 1.5 eV too narrow."], "caution": "Some of these results are doubtful; see the notes after them.", "structure": {"cell": {"a": 8.519, "c": 14.246}, "sites": [["Cs", "4a", 0, 0, 0.25], ["K", "8h", 0.1626, 0.6626, 0], ["Fe", "4b", 0, 0.5, 0.25], ["Cl", "4c", 0, 0, 0], ["Cl", "16l", 0.1452, 0.6452, 0.3558]], "relaxed_in": "r²SCAN+U+rVV10 (U = 2.5 eV on Fe)", "starting_structure": "a calculated one from the Alexandria database"}, "values": {"magnetic_order": "antiferromagnetic", "kind_of_order_is_decided_in_this_method": true, "net_moment_μB_per_formula_unit": 0.0, "site_moments_μB": {"Fe": [3.48, -3.48], "Cl2": [0.04, -0.04]}, "list_of_orders": [{"order": "the ground state's order (spins opposed in all of the Fe–Fe pairs at 6.02 Å and all at 7.12 Å)", "energy_meV_per_magnetic_atom": -0.6}, {"order": "spins opposed in half of the Fe–Fe pairs at 6.02 Å and all at 7.12 Å", "energy_meV_per_magnetic_atom": -0.4}, {"order": "spins opposed in none of the Fe–Fe pairs at 6.02 Å and all at 7.12 Å", "energy_meV_per_magnetic_atom": -0.3}, {"order": "spins opposed in half of the Fe–Fe pairs at 6.02 Å and half at 7.12 Å", "energy_meV_per_magnetic_atom": -0.3}, {"order": "parallel spins", "energy_meV_per_magnetic_atom": 0}]}, "ground_state": {"method": "r²SCAN+U+rVV10", "program": "dft", "energy_above_hull_meV_per_atom": 21}, "notes_on_the_results": {"notes": ["By their coarse meshes of k-points, the list's energies can be several meV off.", "The lowest orders that were compared lie within 1 meV per magnetic atom of each other, so in this method the crystal would order only below about 10 K, if at all, unless other pairs of spins couple more strongly.", "Spins are opposed in all of the Fe–Fe pairs at 6.02 Å and in all at 7.12 Å. The spins form alternating (101) layers, 3.7 Å apart. With its spins parallel, the net moment is 4.00 μB per formula unit, which counts the spin outside the spheres too.", "This is the lowest state found from eight collinear starts. The list's distances and energies, per Fe, are from rougher runs with fewer k-points, on the structure relaxed from parallel spins. With the full k-points, and relaxed only where that promised a gain, this state lies 0.6 meV per Fe below parallel spins. Relaxing this order promised next to no gain, so its structure is the one to which the parallel start relaxed. The list leaves out further states, from −0.3 up.", "The electrons with a U may settle in several states, and this is the lowest that a search found in this cell. A run that starts from free atoms' orbitals, with high parallel spins, ends instead in another insulating state. That lies 11 meV per atom above the lowest state that a search of the orbitals finds, with both on a starting guess that a learned potential had relaxed and DFT hadn't."]}}